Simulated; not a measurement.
{"formula": "LuPd", "space_group": "Pm-3m", "property": "relaxed structure and ground state", "method": {"name": "BEEF-vdW", "program": "VASP 6.6.1", "in_general": "The crystal is relaxed with density functional theory in VASP, a plane-wave PAW code, using BEEF-vdW, a nonlocal van der Waals functional that was trained on molecules, solids and surfaces, with spin. DFT starts from a learned potential's guess (PET-MAD or PET-OMat) where that lies near the starting structure, and from the starting structure too where the guess goes far. A few collinear magnetic orders are tried wherever a moment survives, and the relaxation keeps the starting symmetry unless such an order lowers it. All this is at 0 K, for perfectly ordered crystals, without zero-point energy, spin–orbit coupling or a Hubbard U. VASP gives the energies, forces and stresses, and our own optimiser moves the atoms and the cell, with the stress corrected for the finite cutoff."}, "structure": {"cell": {"a": 3.469}, "sites": [["Lu", "1a", 0, 0, 0], ["Pd", "1b", 0.5, 0.5, 0.5]], "relaxed_in": "BEEF-vdW", "starting_structure": "a measured one from the Crystallography Open Database", "before_relaxation": {"space_group": "Pm-3m", "cell": {"a": 3.422}, "sites": [["Lu", "1a", 0, 0, 0], ["Pd", "1b", 0.5, 0.5, 0.5]]}}, "values": {"volume_Å3_per_atom": 20.86, "density_g_per_cm3": 11.2, "formation_energy_eV_per_atom": -0.9, "band_gap_eV": 0.0, "magnetic_order": "none"}, "measured": ["Measured at an unlisted temperature: a = 3.422 Å (Walter and Wohlleben, Physical Review B 35, 3576, 1987; COD 1523057). The relaxed volume is 4.2% larger."], "notes_on_the_results": {"notes": ["Relaxed LuPd: space group Pm-3m, 2 atoms in the primitive cell, 20.86 Å³ per atom, 11.20 g/cm³", "Neighbours: Lu has 8 Pd at 3.00 Å and 6 Lu at 3.47 Å. Pd has 8 Lu at 3.00 Å and 6 Pd at 3.47 Å.", "Formation energy: −0.900 eV per atom, from hcp Lu (space group P6_3/mmc) and fcc Pd (space group Fm-3m, ferromagnetic in BEEF-vdW, unlike the real metal).", "Magnetism: no moments. No lower state came from starting with parallel spins.", "Band gap (BEEF-vdW): none, so it is a metal. The density of states at the Fermi level, averaged over about 0.1 eV, is 0.60 per eV per atom."]}, "run_times": {"this_calculation": ["VASP, BEEF-vdW single point, 3 runs (2 atoms, light settings): from 22 s (108 k-points, spin-polarised) to 27 s (11×11×11 k-mesh, spin-polarised) on 16 vCPUs (AMD EPYC), summing to 75 s.", "The learned potential PET-OMat, finite-difference Hessian to precondition DFT's relaxation, 2 runs (2 atoms): 8 to 9 s each on 4 vCPUs (AMD EPYC).", "VASP, BEEF-vdW relaxation, 2 runs (2 atoms, 3 steps): 68 s (1,024 k-points) and 68 s (2,916 k-points) on 16 vCPUs (AMD EPYC).", "VASP, BEEF-vdW single point with band energies (2 atoms, 11×11×11 k-mesh, bands at 118 k-points): 30 s on 16 vCPUs (AMD EPYC).", "Together these used 65 vCPU-minutes."]}}